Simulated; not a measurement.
{"formula": "Li2PtH6", "space_group": "Fm-3m", "property": "point defect", "of": {"defect": "Cd on Li's site"}, "method": {"name": "HSE06 supercell at one k-point, with the atoms held where r²SCAN left them after a search in PBEsol, and corrected for its size", "program": "VASP 6.6.1, with our DFT code for the band gap and the permittivities, and pydefect 0.10.1 for the correction"}, "notes": ["Charges from +1 to −1 were calculated, in a supercell of 72 atoms whose images lie 9.5 Å apart. There, at one mean-value k-point, away from Γ, VASP relaxed eleven defect structures with PBEsol, and then, with r²SCAN, the best at each charge that the defect held. A relaxation stops, often at its first step in the second functional, once it is predicted to gain under 4 meV more in the first or 8 meV in the second, and that gain is counted. One that runs out of steps may have up to 50 meV left. The size correction (after Kumagai and Oba) uses a static permittivity of 12.3.", "Only the nearest neighbours are listed, so longer bonds may be left out.", "A shallow level's depth isn't the hybrid's own, since the model takes its mass and permittivity from the study in r²SCAN. In such a compound of Pt, HSE06's gap may be too wide as well as too narrow, and the levels' depths err with it.", "The remaining notes are on the crystal's structure and ground state.", "The gap in r²SCAN is typically 20 to 30% too narrow, by our tests."], "caution": "Some of these results are doubtful; see the notes after them.", "structure": {"cell": {"a": 6.692}, "sites": [["Li", "8c", 0.25, 0.25, 0.25], ["Pt", "4a", 0, 0, 0], ["H", "24e", 0.2436, 0, 0]], "relaxed_in": "r²SCAN", "starting_structure": "a calculated one from the Materials Project"}, "values": {"host_band_gap_eV": 3.9, "stable_charges": [1, 0], "transition_levels": [{"charges": "+1/0", "above_valence_band_eV": 3.86, "below_conduction_band_eV": 0.03, "kind": "shallow donor"}]}, "ground_state": {"method": "r²SCAN", "program": "our DFT code", "energy_above_hull_meV_per_atom": 0, "magnetic_order": "none"}, "notes_on_the_results": {"notes": ["VASP then ran HSE06 on two of the defect's structures and on the perfect cell, with the atoms held. Those are the states that were stable in r²SCAN or might become so, and the hybrid hasn't tested any other charge. The valence-band top is the perfect cell's highest level, moved by r²SCAN's step from its k-point to the true top, and the gap of 3.9 eV is HSE06's by our DFT code. These values leave out spin–orbit coupling, which narrows the ground state's gap by 0.06 eV.", "As the Fermi level rises through the gap, the defect's charge goes from +1 to 0. (+1/0) is shallow: no deeper state of its electron was found, and a hydrogen-like model with a calculated band mass of 0.38 free-electron masses binds it by roughly 0.034 eV. No negative state was found to be stable in the gap.", "Counting from the valence-band top, the study from r²SCAN's energies, in the same gap, has (+1/0) shallow, about 0.034 eV from the conduction-band bottom by a hydrogen-like model.", "At a charge of +1, it has 12 H at 2.42 to 2.48 Å and 4 Pt at 2.89 Å, where Li had 12 H at 2.37 Å and 4 Pt at 2.90 Å.", "This method can miss carriers that trap themselves on low-spin Co in its oxides, so it may miss one on Pt here, and a shallow level may in truth be deep. At a charge of −1 the extra electrons spread widely from each of the search's usual starting structures that settled in PBEsol, whose conduction band lies too low. So four distorted starting structures were relaxed again at a k-point where that band lies 0.79 eV higher. None gave a settled structure with those electrons localised in the gap. A DX centre isn't ruled out."], "on_the_method": {"known_error": "Twenty donors' levels were 0.13 eV from measured ones on average, but the eight deeper than 0.1 eV were 0.3 off and the worst 1.2."}}, "run_times": {"this_property": ["Our DFT code, HSE06 single point with band energies (9 atoms, 4×4×4 k-mesh, bands at 2 k-points): 4 s on 16 vCPUs (Intel Xeon).", "Our DFT code, r²SCAN single point with band energies (9 atoms, 6×6×6 k-mesh, bands at 4 k-points): 3 s on 4 vCPUs (AMD EPYC).", "Our DFT code, r²SCAN DFPT Γ-point phonons, permittivity and Born charges with their ground state (9 atoms, 5×5×5 k-mesh, 6×6×6 k-mesh for the field's response in a reduced basis, 10×10×10 k-mesh for the sum of the electric susceptibility): 71 s on 4 vCPUs (Intel Xeon).", "pydefect, finite-size charge corrections, 11 runs: 2 to 3 s each on 4 vCPUs, summing to 25 s.", "Its runs, timed or not, include those on the perfect crystal, and the semilocal search for the defect's structures."]}}